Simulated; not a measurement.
{"material": "amorphous Al₂Mg₂O₅ on Si", "family": "amorphous insulators on silicon, germanium and other cubic channels", "design": {"channel": "Si", "host": "Al", "guest": "Mg", "share": 0.5, "nitrogen": 0}, "what": "one cell of amorphous Al₂Mg₂O₅", "formula": "Al28Mg28O70", "method": "Quenched from the melt with the learned potential PET-MAD, which also gave the vibrations, and relaxed with its cell in r²SCAN (our DFT code). The gap with vibrations is from one snapshot, so its difference from the gap at rest is noisy. A gap is at Γ. It passes over one filled level for every 20 anions, and up to as many empty ones that are spread over fewer than ten atoms. The optical permittivity is from r²SCAN in VASP.", "check_against_measurements": {"summary": "This method failed its check, against internal photoemission from one group on 12 channels and photoemission from seven groups on silicon. Between channels, a change in the insulator's conduction edge over the channel's valence edge was 0.68 eV off (root mean square), where 0.5 was allowed and predicting no change gives 0.70. A change of insulator was 0.69 eV off for electrons, against 0.64, and 0.87 for holes, against 0.92. Without silica, both were about twice as far off as predicting no change. Against internal photoemission, the conduction edges of insulators other than silica lay 0.5 eV too low on silicon, on average, and 0.5 eV too high on germanium. Barriers for holes were 0.7 eV too high on average, and Al₂O₃'s and HfO₂'s on silicon 0.9 to 2.3 eV too high. Nine of the alloy channels weren't compared, SiGe among them. The channel's gap, which the barrier for electrons subtracts, is unchecked, as are the density, the permittivity and the bonds.", "properties": {}}, "caveats": ["By our own rule, a cell is partly crystallised if its cations' strongest Bragg peak is over half a perfect crystal's. Glassy ones have 0.15 to 0.4 of it, and some lie between.", "The hybrid's gaps of these glasses can miss those of real films by about 2 eV either way. Silica's is 9.9 eV against a measured 8.9 (Afanas'ev and Stesmans, 2000)."], "quench_ps": 14.1, "partly_crystallised": false, "density_g_cm3": 2.742, "optical_permittivity_zz": 2.629, "gap_ev": {"r2scan": 3.822, "hse06": 4.861, "dielectric_dependent_pbe0": 6.867, "dielectric_dependent_pbe0_with_vibrations": 6.646}, "cations": {"Al": {"anions_around": 4.179, "median_bond_angstrom": 1.771}, "Mg": {"anions_around": 4.357, "median_bond_angstrom": 2.015}}, "largest_force_left_ev_angstrom": 0.028, "structure_from_learned_potential": {"lattice_angstrom": [[11.545, 0.0, 0.0], [0.0, 11.545, 0.0], [0.0, 0.0, 11.545]], "sites_fractional": [["Mg", 0.2667, 0.8914, 0.9145], ["O", 0.5561, 0.8642, 0.3853], ["O", 0.1894, 0.3001, 0.8384], ["O", 0.862, 0.8646, 0.5005], ["O", 0.25, 0.6169, 0.9784], ["O", 0.1495, 0.7966, 0.8164], ["O", 0.1838, 0.1958, 0.3672], ["Mg", 0.5944, 0.7569, 0.0189], ["O", 0.6356, 0.4525, 0.98], ["Mg", 0.1388, 0.6107, 0.8562], ["O", 0.8358, 0.4793, 0.8514], ["O", 0.2548, 0.9219, 0.3558], ["O", 0.8965, 0.5988, 0.5458], ["O", 0.3505, 0.1891, 0.7202], ["Al", 0.6832, 0.5637, 0.8912], ["O", 0.5784, 0.8094, 0.6822], ["Mg", 0.8448, 0.6486, 0.262], ["Al", 0.9428, 0.4829, 0.4627], ["Mg", 0.7602, 0.9768, 0.9248], ["Mg", 0.4167, 0.5626, 0.2089], ["O", 0.8877, 0.3525, 0.5171], ["Mg", 0.6706, 0.3836, 0.1384], ["Mg", 0.4074, 0.5356, 0.944], ["Al", 0.9232, 0.9772, 0.4236], ["Mg", 0.2839, 0.3175, 0.4243], ["Mg", 0.8231, 0.912, 0.6646], ["Al", 0.1959, 0.5052, 0.5673], ["Mg", 0.3409, 0.9317, 0.2051], ["O", 0.4671, 0.5921, 0.6239], ["Al", 0.0775, 0.3032, 0.9407], ["Al", 0.5518, 0.6665, 0.727], ["Al", 0.5589, 0.9188, 0.7922], ["Mg", 0.4985, 0.8816, 0.5413], ["O", 0.0655, 0.991, 0.4761], ["Mg", 0.0923, 0.2665, 0.2463], ["Mg", 0.3458, 0.0195, 0.7113], ["Al", 0.9566, 0.7417, 0.5283], ["O", 0.2362, 0.0652, 0.181], ["O", 0.6937, 0.0157, 0.7488], ["O", 0.8636, 0.4785, 0.3261], ["Mg", 0.5702, 0.4424, 0.636], ["O", 0.9346, 0.1986, 0.2544], ["Al", 0.9269, 0.5363, 0.9609], ["O", 0.5826, 0.2595, 0.6515], ["Mg", 0.2141, 0.7444, 0.6697], ["O", 0.6426, 0.8739, 0.1809], ["Al", 0.5927, 0.976, 0.289], ["O", 0.1792, 0.5805, 0.6962], ["O", 0.675, 0.2335, 0.8696], ["O", 0.3105, 0.8414, 0.0693], ["Mg", 0.0094, 0.0414, 0.8804], ["Al", 0.4041, 0.3031, 0.1123], ["O", 0.1079, 0.7732, 0.54], ["Al", 0.3368, 0.2656, 0.8568], ["Al", 0.9143, 0.2187, 0.5796], ["O", 0.8595, 0.8028, 0.1756], ["O", 0.5635, 0.454, 0.2548], ["O", 0.6721, 0.5654, 0.7293], ["O", 0.9067, 0.5746, 0.1099], ["Mg", 0.8961, 0.7515, 0.0184], ["O", 0.2187, 0.9713, 0.624], ["O", 0.3605, 0.4457, 0.0826], ["Al", 0.2107, 0.881, 0.4927], ["Al", 0.2148, 0.1231, 0.0461], ["O", 0.468, 0.0451, 0.2541], ["O", 0.2754, 0.5771, 0.4587], ["O", 0.1122, 0.2364, 0.0744], ["Mg", 0.3411, 0.1343, 0.3145], ["Al", 0.5736, 0.3218, 0.9378], ["Al", 0.2261, 0.7208, 0.0943], ["Mg", 0.1911, 0.4901, 0.0959], ["O", 0.4267, 0.2239, 0.4605], ["O", 0.3375, 0.2092, 0.0018], ["O", 0.0777, 0.4329, 0.2162], ["O", 0.6231, 0.4525, 0.4791], ["Mg", 0.7543, 0.3747, 0.421], ["O", 0.6947, 0.257, 0.3244], ["O", 0.8153, 0.0417, 0.0712], ["Al", 0.9943, 0.808, 0.8089], ["O", 0.9788, 0.9551, 0.2812], ["Mg", 0.8446, 0.5983, 0.7096], ["O", 0.5101, 0.6917, 0.1521], ["O", 0.2607, 0.3715, 0.5794], ["Mg", 0.1308, 0.038, 0.3188], ["O", 0.8391, 0.3521, 0.101], ["O", 0.9952, 0.704, 0.3453], ["O", 0.6213, 0.8915, 0.9252], ["Mg", 0.144, 0.5927, 0.3396], ["O", 0.4802, 0.6438, 0.375], ["Al", 0.395, 0.6528, 0.5012], ["O", 0.8218, 0.2192, 0.698], ["O", 0.5491, 0.2736, 0.08], ["Al", 0.6824, 0.1707, 0.7299], ["O", 0.6933, 0.6598, 0.3223], ["O", 0.7444, 0.0224, 0.3032], ["Al", 0.6003, 0.5494, 0.367], ["Mg", 0.1921, 0.2616, 0.6741], ["O", 0.4476, 0.3697, 0.8612], ["O", 0.0547, 0.1809, 0.6283], ["O", 0.4842, 0.0323, 0.6138], ["O", 0.2483, 0.6191, 0.2084], ["O", 0.9834, 0.9726, 0.7216], ["O", 0.3729, 0.2937, 0.2595], ["O", 0.5277, 0.6404, 0.8776], ["Al", 0.7871, 0.9376, 0.1773], ["Al", 0.462, 0.1823, 0.6001], ["O", 0.0827, 0.7713, 0.1142], ["Al", 0.9281, 0.4421, 0.1871], ["Al", 0.0795, 0.03, 0.6206], ["O", 0.3437, 0.7922, 0.549], ["Al", 0.5785, 0.7522, 0.2758], ["O", 0.9147, 0.8926, 0.9128], ["O", 0.0582, 0.4535, 0.9613], ["O", 0.8653, 0.1163, 0.4706], ["Mg", 0.83, 0.3072, 0.8489], ["O", 0.9556, 0.2112, 0.9139], ["O", 0.9789, 0.6637, 0.89], ["Mg", 0.5286, 0.3011, 0.3396], ["O", 0.4084, 0.9238, 0.8237], ["Mg", 0.8986, 0.1906, 0.0862], ["Al", 0.0039, 0.8118, 0.234], ["O", 0.7472, 0.6772, 0.9656], ["O", 0.1724, 0.0381, 0.9282], ["Al", 0.8094, 0.1602, 0.3283], ["O", 0.9052, 0.7596, 0.6921], ["O", 0.0886, 0.4801, 0.4602]]}, "structure_after_r2scan": {"lattice_angstrom": [[11.503, -0.001, 0.222], [-0.001, 11.725, -0.117], [0.222, -0.117, 11.482]], "sites_fractional": [["Mg", 0.2669, 0.8899, 0.913], ["O", 0.555, 0.8601, 0.387], ["O", 0.1876, 0.2959, 0.8405], ["O", 0.865, 0.8648, 0.5033], ["O", 0.2483, 0.6118, 0.9821], ["O", 0.1513, 0.7943, 0.8151], ["O", 0.1783, 0.1895, 0.3602], ["Mg", 0.5881, 0.7602, 0.0227], ["O", 0.624, 0.4603, 0.9747], ["Mg", 0.1414, 0.6112, 0.8581], ["O", 0.8341, 0.4803, 0.8504], ["O", 0.2577, 0.9133, 0.35], ["O", 0.8966, 0.6004, 0.5417], ["O", 0.3515, 0.1922, 0.7159], ["Al", 0.6816, 0.5691, 0.8912], ["O", 0.5805, 0.8113, 0.6848], ["Mg", 0.8505, 0.6498, 0.2624], ["Al", 0.9456, 0.4842, 0.4562], ["Mg", 0.7578, 0.976, 0.926], ["Mg", 0.4125, 0.5646, 0.2221], ["O", 0.8994, 0.3508, 0.5092], ["Mg", 0.6635, 0.4003, 0.129], ["Mg", 0.4104, 0.5367, 0.9519], ["Al", 0.9296, 0.9746, 0.4269], ["Mg", 0.2771, 0.311, 0.4187], ["Mg", 0.8271, 0.9108, 0.6687], ["Al", 0.1936, 0.5043, 0.5642], ["Mg", 0.3484, 0.9278, 0.197], ["O", 0.4691, 0.5947, 0.6321], ["Al", 0.074, 0.2992, 0.9464], ["Al", 0.5541, 0.671, 0.731], ["Al", 0.5607, 0.9205, 0.7967], ["Mg", 0.5009, 0.8811, 0.5461], ["O", 0.0711, 0.9832, 0.4786], ["Mg", 0.0805, 0.2588, 0.2451], ["Mg", 0.3471, 0.0235, 0.7095], ["Al", 0.9575, 0.741, 0.5212], ["O", 0.2445, 0.0591, 0.1737], ["O", 0.6926, 0.0191, 0.7509], ["O", 0.8617, 0.4801, 0.326], ["Mg", 0.5741, 0.4462, 0.6402], ["O", 0.9206, 0.1992, 0.2515], ["Al", 0.927, 0.5337, 0.9582], ["O", 0.5855, 0.2588, 0.647], ["Mg", 0.2121, 0.7392, 0.6639], ["O", 0.6415, 0.8691, 0.1794], ["Al", 0.5906, 0.9701, 0.2922], ["O", 0.1744, 0.5801, 0.6948], ["O", 0.6738, 0.2399, 0.8654], ["O", 0.3179, 0.8345, 0.0621], ["Mg", 0.0089, 0.0392, 0.8873], ["Al", 0.3998, 0.307, 0.1111], ["O", 0.1155, 0.7635, 0.5261], ["Al", 0.3357, 0.2677, 0.8545], ["Al", 0.9205, 0.2191, 0.5734], ["O", 0.8613, 0.806, 0.176], ["O", 0.5645, 0.4503, 0.2631], ["O", 0.6754, 0.5721, 0.7309], ["O", 0.9051, 0.5731, 0.1088], ["Mg", 0.8894, 0.7483, 0.0173], ["O", 0.2206, 0.9704, 0.6239], ["O", 0.3584, 0.4491, 0.0918], ["Al", 0.2146, 0.8808, 0.4913], ["Al", 0.2173, 0.1206, 0.0429], ["O", 0.4702, 0.0399, 0.2534], ["O", 0.2853, 0.5776, 0.4659], ["O", 0.1096, 0.226, 0.0731], ["Mg", 0.342, 0.1329, 0.3061], ["Al", 0.5701, 0.327, 0.9338], ["Al", 0.2298, 0.7197, 0.096], ["Mg", 0.187, 0.494, 0.1065], ["O", 0.4226, 0.2248, 0.4584], ["O", 0.3378, 0.2125, 0.9991], ["O", 0.0693, 0.4187, 0.207], ["O", 0.6361, 0.4636, 0.4863], ["Mg", 0.7574, 0.3708, 0.423], ["O", 0.6882, 0.245, 0.3481], ["O", 0.8103, 0.0404, 0.0713], ["Al", 0.9963, 0.8057, 0.8099], ["O", 0.9844, 0.9577, 0.2815], ["Mg", 0.8492, 0.6009, 0.7091], ["O", 0.5051, 0.6897, 0.1572], ["O", 0.246, 0.3688, 0.5729], ["Mg", 0.1376, 0.0308, 0.3155], ["O", 0.8283, 0.3556, 0.1], ["O", 0.9918, 0.7147, 0.346], ["O", 0.6205, 0.8902, 0.9267], ["Mg", 0.1542, 0.633, 0.3671], ["O", 0.4871, 0.642, 0.3808], ["Al", 0.4023, 0.6528, 0.5099], ["O", 0.8244, 0.2217, 0.6932], ["O", 0.5471, 0.2827, 0.0777], ["Al", 0.6838, 0.1728, 0.7259], ["O", 0.6951, 0.658, 0.3141], ["O", 0.7407, 0.0164, 0.3054], ["Al", 0.6083, 0.5485, 0.3702], ["Mg", 0.1914, 0.2603, 0.6752], ["O", 0.4449, 0.3724, 0.8595], ["O", 0.0573, 0.1784, 0.6252], ["O", 0.4855, 0.0355, 0.6041], ["O", 0.2442, 0.6265, 0.2167], ["O", 0.9842, 0.9734, 0.7256], ["O", 0.3711, 0.2909, 0.2586], ["O", 0.5249, 0.6463, 0.8814], ["Al", 0.7842, 0.9357, 0.1755], ["Al", 0.4656, 0.1828, 0.5938], ["O", 0.0872, 0.7732, 0.1119], ["Al", 0.923, 0.4405, 0.1834], ["Al", 0.0814, 0.0302, 0.6228], ["O", 0.3468, 0.7916, 0.5518], ["Al", 0.5785, 0.7476, 0.2777], ["O", 0.9123, 0.8884, 0.915], ["O", 0.0538, 0.4482, 0.96], ["O", 0.8706, 0.1117, 0.4708], ["Mg", 0.8322, 0.3082, 0.8457], ["O", 0.9511, 0.2106, 0.9162], ["O", 0.9781, 0.6611, 0.8886], ["Mg", 0.5277, 0.2947, 0.3345], ["O", 0.41, 0.9333, 0.8228], ["Mg", 0.8808, 0.1933, 0.087], ["Al", 0.0039, 0.8165, 0.2308], ["O", 0.7422, 0.6791, 0.9697], ["O", 0.1741, 0.0348, 0.9258], ["Al", 0.8034, 0.1517, 0.3357], ["O", 0.912, 0.7602, 0.691], ["O", 0.0917, 0.4972, 0.4524]]}, "run_times": ["r²SCAN and HSE06 on the channel's crystal in our DFT code (8 atoms): 26 s on 16 vCPUs (Intel Xeon).", "melt, quench and vibrations of the glass with PET-MAD, 6 runs (126 atoms): 1,269 to 2,663 s each on 4 vCPUs (AMD EPYC, Intel Xeon).", "r²SCAN relaxation of the glass in our DFT code, 6 runs (126 atoms): 90 to 244 s each on 16 vCPUs (AMD EPYC, Intel Xeon).", "levels of the glass in our DFT code, once with HSE06 and twice with dielectric-dependent PBE0, 6 runs (126 atoms): 185 to 324 s each on 16 vCPUs (AMD EPYC).", "melt and quench of the insulator on the channel with PET-MAD, 10 runs (248 atoms): 1,133 to 1,748 s each on 16 vCPUs (AMD EPYC).", "r²SCAN relaxation of the stack in our DFT code, 10 runs (248 atoms): 90 to 216 s each on 16 vCPUs (AMD EPYC, Intel Xeon)."]}